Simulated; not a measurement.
{"formula": "VCl2", "space_group": "P-3m1", "property": "relaxed structure and ground state", "method": {"name": "optB88-vdW", "program": "VASP 6.6.1", "in_general": "The crystal is relaxed with density functional theory in VASP, a plane-wave PAW code, using optB88-vdW, a nonlocal van der Waals functional, with spin. DFT starts from a learned potential's guess (PET-MAD or PET-OMat) where that lies near the starting structure, and from the starting structure too where the guess goes far. A few collinear magnetic orders are tried wherever a moment survives, and the relaxation keeps the starting symmetry unless such an order lowers it. All this is at 0 K, for perfectly ordered crystals, without zero-point energy, spin–orbit coupling or a Hubbard U. VASP gives the energies, forces and stresses, and our own optimiser moves the atoms and the cell, with the stress corrected for the finite cutoff.", "caveats": ["This functional's exchange is a GGA's, which makes a magnetic insulator's gap far too narrow, or closes it. In our test rev-vdW-DF2 gave NiCl₂ 1.0 eV, where HSE06 gave 4.2."]}, "notes": ["This functional's exchange is a GGA's, which makes a magnetic insulator's gap far too narrow, or closes it. In our test rev-vdW-DF2 gave NiCl₂ 1.0 eV, where HSE06 gave 4.2."], "caution": "Some of these results are doubtful; see the notes after them.", "structure": {"cell": {"a": 3.52, "c": 5.834}, "sites": [["V", "1a", 0, 0, 0], ["Cl", "2d", "1/3", "2/3", 0.2416]], "relaxed_in": "optB88-vdW", "starting_structure": "a calculated one from the Materials Project", "before_relaxation": {"space_group": "P-3m1", "cell": {"a": 3.639, "c": 6.091}, "sites": [["V", "1a", 0, 0, 0], ["Cl", "2d", "1/3", "2/3", 0.2217]]}}, "values": {"volume_Å3_per_atom": 20.87, "density_g_per_cm3": 3.23, "formation_energy_eV_per_atom": -1.45, "band_gap_eV": 1.53, "least_direct_gap_eV": 1.53, "magnetic_order": "antiferromagnetic", "net_spin_moment_μB_per_formula_unit": 0.0, "largest_atomic_spin_moment_μB": 2.32}, "measured": ["Measured at an unlisted temperature: a = 3.600 Å and c = 5.830 Å (Acta Chemica Scandinavica 13, 2146, 1959; COD 1528165). The relaxed volume is 4.3% smaller. Only the cell is compared, since that entry's coordinates are uncertain."], "notes_on_the_results": {"notes": ["Relaxed VCl₂: space group P-3m1, 3 atoms in the primitive cell, 20.87 Å³ per atom, 3.23 g/cm³", "Neighbours: V has 6 Cl at 2.47 Å [VCl₆ octahedron]. Cl has 3 V at 2.47 Å. The shortest V–V distance is 3.52 Å.", "The strongest bonds, judged by their lengths, form layers, and the shortest contact between those is Cl–Cl at 3.64 Å.", "Formation energy: −1.450 eV per atom, from bcc V (space group Im-3m) and Cl₂ molecules.", "Magnetism: antiferromagnetic, with no net moment. Spins are opposed in 2/3 of the V–V pairs at 3.52 Å. The moments within atomic spheres, whose radii are about 0.4 of each atom's shortest bond and so grow with it, are V ±2.32 μB.", "This is the lowest state found from nine collinear starts. On the structure relaxed from parallel spins, rougher runs with fewer k-points give the states these energies in meV per V, by the share of V–V pairs that are opposed: this order (2/3 at 3.64 Å, all at 5.65 Å and 1/3 at 6.31 Å), −51; 2/3 at 3.64 Å, half at 5.65 Å and 1/3 at 6.31 Å, −50; 2/3 at 3.64 Å, none at 5.65 Å and 1/3 at 6.31 Å, −50; 2/3 at 3.64 Å, all at 5.65 Å and 2/3 at 6.31 Å, −49; parallel, 0. With each relaxed and with the full k-points, this state lies 92 meV per V below parallel spins. The list leaves out further states, from −49 up.", "By our own fit to the orders' energies, the V–V pairs at 3.64 Å favour opposed spins, yet this order has 1/3 of them parallel. So a non-collinear order, which this search leaves out, is likely to be lower on the undistorted crystal, although this order's distortion can make up for that.", "This order strains the crystal by up to 1.3% and shifts atoms by up to 0.08 Å, which is averaged out in the structure above.", "Band gap (optB88-vdW): 1.53 eV, direct. That is in the zone of the magnetic cell, which is 4 times as large as the crystal's primitive cell and folds its bands."]}, "run_times": {"this_calculation": ["VASP, optB88-vdW single point, 13 runs (light settings): from 13 s (3 atoms, 100 k-points) to 3.4 min (12 atoms, 48 k-points, spin-polarised) on 16 vCPUs, summing to 15 min.", "The learned potential PET-OMat, finite-difference Hessian to precondition DFT's relaxation, 7 runs: from 8 s to 11 s (both of those: 3 atoms) on 4 vCPUs (AMD EPYC), summing to 67 s.", "VASP, optB88-vdW relaxation, 7 runs (spin-polarised): from 78 s (3 atoms, 100 k-points, 3 steps) to 8.6 min (12 atoms, 128 k-points, 3 steps) on 16 vCPUs, summing to 30 min.", "VASP, optB88-vdW single point with band energies (12 atoms, 128 k-points, bands at 168 k-points, spin-polarised): 13 min on 16 vCPUs (AMD EPYC).", "Together these used 16 vCPU-hours."]}}